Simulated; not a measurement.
{"series": "The coherent twin boundary on (1 1 1) in zinc-blende GaP, by normal strain", "what_changes": "the normal strain", "about": "These values are gathered from the members' own records, and the series may have further members that aren't given here. A pair of members is compared in the methods that have both. The methods disagree on it if two put it in opposite orders, each by more than any stated margin, and it's otherwise too close to tell if one is within that margin. Signs are counted likewise. A percentage is null where the mean size is within the margin. Agreement between methods doesn't show that they're right.", "quantities": [{"quantity": "the fault's energy, in mJ/m²", "methods_and_checks": [{"for": ["−3% of normal strain", "+3% of normal strain"], "about": "r²SCAN relaxed a member in the DFT code, with plane waves and PAW, and any other functional is a single point on that structure, scaled to its own volume but for HSE06 and TASK. The strain lies along the normal, with the plane's lattice held. Every functional's energy is at r²SCAN's constant normal stress, and counts the work done against that, which is most of the strain's effect, so their agreement on it says little. Against measured intrinsic, I2 and single Shockley faults in 20 semiconductors, the median error was 10% (6 mJ/m²) in r²SCAN, 11% in HSE06, 18% in PBEsol and 29% in LDA. r²SCAN missed by a factor of 1.7 to 4.6 in ZnO, where it was low, and in GaN, InN, BeO, ZnS and ZnSe, where it was high. Other stackings' energies weren't checked. The effect of strain or of carriers hasn't been checked against measurements."}, {"for": ["none"], "about": "r²SCAN relaxed a member in the DFT code, with plane waves and PAW, and any other functional is a single point on that structure, scaled to its own volume but for HSE06 and TASK. Against measured intrinsic, I2 and single Shockley faults in 20 semiconductors, the median error was 10% (6 mJ/m²) in r²SCAN, 11% in HSE06, 18% in PBEsol and 29% in LDA. r²SCAN missed by a factor of 1.7 to 4.6 in ZnO, where it was low, and in GaN, InN, BeO, ZnS and ZnSe, where it was high. Other stackings' energies weren't checked."}], "members": [{"member": "−3% of normal strain", "r2SCAN": 32.2, "HSE06": 26.5, "PBEsol": 25.9, "LDA": 27.0}, {"member": "none", "r2SCAN": 21.1, "HSE06": 17.5, "PBEsol": 16.2, "LDA": 17.0}, {"member": "+3% of normal strain", "r2SCAN": 14.2, "HSE06": 12.0, "PBEsol": 10.7, "LDA": 11.2}], "agreement": {"margin": 2.0, "all methods": {"on_each_member's_sign": {"agree": 3, "disagree": 0}, "on_each_pair's_order": {"agree": 3, "disagree": 0}}, "HSE06 against r2SCAN": {"on_each_member's_sign": {"agree": 3, "disagree": 0}, "on_each_pair's_order": {"agree": 3, "disagree": 0}, "mean_difference": -3.83, "mean_absolute_difference_as_percent_of_the_mean_size": 17.0, "mean_absolute_difference_in_changes_between_members_as_percent_of_their_mean_size": 19.4}, "PBEsol against r2SCAN": {"on_each_member's_sign": {"agree": 3, "disagree": 0}, "on_each_pair's_order": {"agree": 3, "disagree": 0}, "mean_difference": -4.9, "mean_absolute_difference_as_percent_of_the_mean_size": 21.8, "mean_absolute_difference_in_changes_between_members_as_percent_of_their_mean_size": 15.6}, "LDA against r2SCAN": {"on_each_member's_sign": {"agree": 3, "disagree": 0}, "on_each_pair's_order": {"agree": 3, "disagree": 0}, "mean_difference": -4.1, "mean_absolute_difference_as_percent_of_the_mean_size": 18.2, "mean_absolute_difference_in_changes_between_members_as_percent_of_their_mean_size": 12.2}}}, {"quantity": "the narrowing of the gap in the repeated cell, in eV", "methods_and_checks": [{"for": ["−3% of normal strain", "+3% of normal strain"], "about": "Repeating the fault confines an edge that it doesn't bind, which lessens a narrowing or makes it negative. A lone fault has no such part. r²SCAN relaxed a member in the DFT code, with plane waves and PAW, and any other functional is a single point on that structure, scaled to its own volume but for HSE06 and TASK. Against 12 measured falls of an exciton's energy at stacking faults, HSE06's narrowing had a median error of 23% (0.03 eV). It was within 15% for six of seven faults in 4H-SiC and 78% too large for the (4,1) fault, and 31 to 52% too small in GaN, ZnO and GaAs. Other boundaries' levels weren't checked. Cells half as long again moved five narrowings by 0.02 eV (14%) on average, and more than doubled 3C-SiC's, which is polar. The effect of strain or of carriers hasn't been checked against measurements."}, {"for": ["none"], "about": "Repeating the fault confines an edge that it doesn't bind, which lessens a narrowing or makes it negative. A lone fault has no such part. r²SCAN relaxed a member in the DFT code, with plane waves and PAW, and any other functional is a single point on that structure, scaled to its own volume but for HSE06 and TASK. Against 12 measured falls of an exciton's energy at stacking faults, HSE06's narrowing had a median error of 23% (0.03 eV). It was within 15% for six of seven faults in 4H-SiC and 78% too large for the (4,1) fault, and 31 to 52% too small in GaN, ZnO and GaAs. Other boundaries' levels weren't checked. Cells half as long again moved five narrowings by 0.02 eV (14%) on average, and more than doubled 3C-SiC's, which is polar."}], "members": [{"member": "−3% of normal strain", "HSE06": -0.005, "r2SCAN": 0.013, "TASK": 0.006}, {"member": "none", "HSE06": 0.003, "r2SCAN": 0.013, "TASK": 0.006}, {"member": "+3% of normal strain", "HSE06": 0.016, "r2SCAN": 0.015, "TASK": -0.002}], "agreement": {"margin": 0.01, "all methods": {"on_each_member's_sign": {"agree": 0, "disagree": 0, "too_close_to_tell": 3}, "on_each_pair's_order": {"agree": 0, "disagree": 0, "too_close_to_tell": 3}}, "r2SCAN against HSE06": {"on_each_member's_sign": {"agree": 1, "disagree": 0, "too_close_to_tell": 2}, "on_each_pair's_order": {"agree": 0, "disagree": 0, "too_close_to_tell": 3}, "mean_difference": 0.009, "mean_absolute_difference_as_percent_of_the_mean_size": null, "mean_absolute_difference_in_changes_between_members_as_percent_of_their_mean_size": 90.5}, "TASK against HSE06": {"on_each_member's_sign": {"agree": 0, "disagree": 0, "too_close_to_tell": 3}, "on_each_pair's_order": {"agree": 0, "disagree": 0, "too_close_to_tell": 3}, "mean_difference": -0.00133, "mean_absolute_difference_as_percent_of_the_mean_size": null, "mean_absolute_difference_in_changes_between_members_as_percent_of_their_mean_size": 138.1}}}]}